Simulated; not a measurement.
{"material": "amorphous In₉₁W₉ oxide", "family": "amorphous oxide semiconductors", "design": {"base": "In", "second": "W", "second_percent": 9, "third": null, "third_percent": 0, "fourth": null, "fourth_percent": 0}, "nominal_atomic_percent": {"In": 34.54, "O": 62.05, "W": 3.42}, "method": "One cell of this glass, which learned potentials quenched from the melt and DFT then relaxed. One cell's values scatter about the glass's. Springs kept the hot anions from pairing. So fast a quench leaves more disorder than a real glass has, and the composition may really crystallise or unmix. VASP then calculated the cells in r²SCAN+rVV10 at one k-point, without spin. A cell counts as relaxed if no force is over 0.15 eV/Å. A learned potential proposes how the ions follow a strain or a field, and directions in which it slides are pinned. That can leave one cell's modulus a fifth too high. The moduli are Voigt's averages, an upper bound. Neighbours are counted within 1.32 times the cation's usual distance to its three nearest anions, and their means are over the cations. The mean bond length averages each kind of bond's median. The formation energy is from the elements' crystals and molecules, whose runs had their own cutoff and k-meshes, with no correction. The electrons' responses are plain r²SCAN's. ε∞ is from our DFT code, by perturbation theory on a 3×3×3 mesh, with the cells as VASP had relaxed them. The ions' part of κ is VASP's, with Born charges from a finite field at one k-point. The spectrum is VASP's, of independent electrons on a 3×3×3 mesh, with the empty bands raised by HSE06's shift. Tauc's line is fitted where α is 30,000 to 200,000 per cm, and no gap is given where it ends well below the cells' lowest transitions. The index is at 633 nm, from our DFT code's ε∞, with that spectrum's dispersion.", "check_against_measurements": {"summary": "Against measurements on dense films and bulk glasses of oxides and oxynitrides, this method's mean error, and its root-mean-square error in a change, were: density 1% low and 5% (45 cases); Young's modulus 18% low and 21% (29 cases); index 1% high and 3% (34 cases); dielectric constant κ 3% low and 37% (76 cases); Tauc gap 13% low and 23% (31 cases, and 1 with no value). Over amorphous materials of all sorts, they were 1% high and 2% for 50 bond lengths, and 1% high and 13% for 53 coordination numbers. No formation energy or thermal conductivity was compared. Those cases had ε∞ from VASP's finite field at one k-point, so the index and κ with our DFT code's ε∞ haven't been compared with measurements.", "properties": {"density": {"bar": "met", "least_change_taken_as_resolved": "12%"}, "Young's modulus": {"bar": "missed, with an error in a change of 21% (23% among films), against a bar of 11% and 64% for predicting no change", "least_change_taken_as_resolved": "26%"}, "refractive index": {"bar": "missed, with an error in a change of 4.1% among films, against a bar of 3.5% and 19% for predicting no change", "least_change_taken_as_resolved": "7%"}, "dielectric constant κ": {"bar": "missed, with an error in a change of 37% (45% among films), against a bar of 15% and 90% for predicting no change", "least_change_taken_as_resolved": "57%"}, "mean bond length": {"bar": "missed, with an error in a change of 2.7% among films, against a bar of 2% and 22% for predicting no change", "least_change_taken_as_resolved": "4%"}, "mean coordination number": {"bar": "missed, with an error in a change of 13% (15% among films), against a bar of 10% and 69% for predicting no change", "least_change_taken_as_resolved": "17%"}}}, "atoms_in_the_cell": {"In": 34, "O": 60, "W": 3}, "density_g_per_cm3": 7.12, "youngs_modulus_gpa": 118.413, "mean_coordination": 5.757, "mean_bond_length_angstrom": 2.142, "formation_energy_ev_per_atom": -1.846, "static_dielectric_constant": 17.055, "refractive_index": 2.22, "tauc_gap_ev": 2.579, "bulk_modulus_gpa": 118.071, "shear_modulus_gpa": 44.421, "electronic_dielectric_constant": 4.642, "hse06_gap_between_levels_at_gamma_ev": 2.56, "failures": [], "structure_from_the_learned_potential": {"cubic_cell_side_angstrom": 10.826, "positions_angstrom": {"In": [[1.104, 3.247, 4.862], [8.293, 0.566, 10.666], [0.296, 1.958, 7.979], [10.22, 8.371, 1.746], [3.284, 6.007, 5.475], [7.283, 2.144, 2.504], [5.541, 9.421, 9.199], [2.999, 3.848, 7.682], [7.662, 5.389, 2.1], [8.292, 3.157, 5.833], [6.094, 5.518, 8.086], [3.132, 0.921, 9.904], [0.49, 8.818, 6.302], [4.904, 0.364, 1.708], [1.649, 6.269, 2.485], [10.094, 3.264, 2.158], [6.193, 2.013, 8.275], [3.004, 0.282, 6.73], [4.353, 3.554, 3.403], [6.134, 6.285, 4.541], [5.209, 3.594, 0.001], [8.496, 0.12, 7.22], [10.729, 5.481, 7.675], [8.153, 7.843, 6.866], [8.103, 7.557, 10.091], [1.701, 1.224, 2.178], [9.923, 5.936, 4.508], [7.004, 8.69, 2.049], [1.649, 4.174, 10.468], [6.234, 0.133, 4.896], [8.518, 4.112, 9.661], [4.881, 6.553, 0.645], [2.569, 8.961, 0.643], [0.033, 9.847, 9.358]], "O": [[2.626, 2.445, 3.619], [8.085, 6.529, 3.856], [7.072, 0.044, 8.896], [9.61, 9.203, 7.705], [10.287, 10.175, 5.058], [4.823, 3.624, 8.627], [3.994, 1.971, 0.686], [4.456, 7.682, 4.837], [10.818, 1.759, 3.676], [8.159, 0.897, 4.106], [6.016, 3.862, 1.985], [9.092, 1.458, 1.656], [8.771, 9.497, 2.884], [10.111, 7.048, 6.308], [0.249, 10.405, 2.314], [9.773, 0.845, 9.173], [6.186, 8.266, 0.162], [3.526, 7.415, 10.146], [9.648, 1.694, 6.533], [3.392, 7.954, 2.376], [6.881, 0.07, 1.314], [1.242, 8.118, 8.971], [0.971, 2.824, 1.029], [0.192, 7.405, 3.485], [3.134, 5.373, 3.487], [10.53, 3.776, 8.985], [3.811, 8.871, 7.99], [3.077, 10.454, 2.47], [6.836, 1.587, 6.329], [0.349, 4.656, 3.304], [5.476, 1.61, 3.426], [7.075, 2.501, 10.245], [1.811, 5.503, 8.813], [4.17, 10.5, 5.178], [5.004, 4.615, 5.131], [1.535, 10.615, 10.678], [8.977, 4.413, 0.848], [1.2, 10.511, 7.533], [7.369, 9.605, 6.016], [4.056, 6.06, 7.599], [7.052, 6.171, 6.363], [1.086, 7.479, 0.865], [4.237, 10.107, 10.738], [4.394, 0.744, 8.227], [3.512, 4.869, 0.542], [9.319, 9.302, 10.711], [2.003, 2.154, 6.54], [8.31, 3.665, 3.651], [5.952, 6.692, 2.425], [2.089, 9.117, 4.704], [10.081, 4.319, 5.905], [1.84, 4.722, 6.194], [2.097, 2.564, 9.151], [7.484, 3.789, 7.791], [8.489, 7.207, 1.281], [6.751, 7.815, 8.477], [2.032, 7.373, 6.645], [5.529, 9.588, 3.289], [6.323, 5.418, 10.245], [9.018, 6.114, 8.885]], "W": [[3.652, 9.074, 3.892], [9.752, 0.119, 3.574], [2.799, 7.407, 8.408]]}}, "structure_relaxed_by_dft": {"cubic_cell_side_angstrom": 10.809, "positions_angstrom": {"In": [[1.105, 3.235, 4.853], [8.284, 0.56, 10.657], [0.306, 1.953, 7.966], [10.209, 8.356, 1.753], [3.267, 6.0, 5.458], [7.266, 2.157, 2.475], [5.534, 9.396, 9.186], [3.013, 3.831, 7.652], [7.65, 5.384, 2.096], [8.281, 3.165, 5.825], [6.094, 5.508, 8.082], [3.131, 0.918, 9.879], [0.483, 8.811, 6.296], [4.9, 0.356, 1.697], [1.665, 6.255, 2.468], [10.086, 3.261, 2.153], [6.189, 2.002, 8.273], [3.006, 0.261, 6.724], [4.336, 3.536, 3.397], [6.128, 6.259, 4.542], [5.189, 3.596, 0.007], [8.486, 0.12, 7.201], [10.72, 5.479, 7.66], [8.134, 7.825, 6.842], [8.097, 7.547, 10.07], [1.703, 1.208, 2.136], [9.912, 5.934, 4.493], [7.0, 8.667, 2.054], [1.628, 4.169, 10.439], [6.228, 0.153, 4.886], [8.517, 4.091, 9.645], [4.864, 6.55, 0.663], [2.553, 8.937, 0.639], [0.031, 9.84, 9.352]], "O": [[2.608, 2.431, 3.59], [8.075, 6.552, 3.85], [7.067, 0.039, 8.885], [9.586, 9.184, 7.707], [10.254, 10.177, 5.069], [4.826, 3.626, 8.62], [3.974, 1.97, 0.69], [4.455, 7.666, 4.833], [10.786, 1.77, 3.683], [8.134, 0.919, 4.095], [5.992, 3.873, 1.982], [9.092, 1.441, 1.671], [8.757, 9.489, 2.879], [10.093, 7.043, 6.294], [0.259, 10.383, 2.323], [9.764, 0.859, 9.176], [6.179, 8.249, 0.164], [3.525, 7.409, 10.129], [9.635, 1.703, 6.529], [3.366, 7.923, 2.373], [6.876, 0.059, 1.313], [1.23, 8.115, 8.943], [0.96, 2.809, 1.007], [0.22, 7.404, 3.488], [3.13, 5.342, 3.48], [10.531, 3.773, 8.979], [3.799, 8.878, 7.972], [3.077, 10.428, 2.47], [6.821, 1.598, 6.32], [0.357, 4.657, 3.287], [5.464, 1.613, 3.407], [7.056, 2.485, 10.261], [1.822, 5.502, 8.796], [4.176, 10.495, 5.168], [4.984, 4.588, 5.146], [1.53, 10.616, 10.685], [8.953, 4.386, 0.844], [1.191, 10.52, 7.54], [7.35, 9.584, 5.998], [4.058, 6.066, 7.584], [7.062, 6.125, 6.354], [1.07, 7.438, 0.84], [4.223, 10.086, 10.716], [4.401, 0.75, 8.211], [3.484, 4.871, 0.547], [9.304, 9.292, 10.708], [2.025, 2.145, 6.515], [8.288, 3.683, 3.635], [5.94, 6.682, 2.432], [2.095, 9.126, 4.729], [10.065, 4.317, 5.893], [1.823, 4.717, 6.186], [2.106, 2.564, 9.133], [7.48, 3.77, 7.795], [8.489, 7.182, 1.274], [6.733, 7.788, 8.45], [2.019, 7.35, 6.632], [5.517, 9.569, 3.287], [6.319, 5.41, 10.249], [9.014, 6.094, 8.879]], "W": [[3.653, 9.066, 3.886], [9.732, 0.14, 3.566], [2.797, 7.391, 8.391]]}}, "run_times": ["melt and quench on the learned potential PET-MAD-S 1.6, 2 runs (97 to 101 atoms): 2,537 to 6,902 s each on 16 vCPUs (AMD EPYC, Intel Xeon).", "melt and quench on the learned potential PET-MAD-S 1.6 (97 atoms): 5,518 s on 4 vCPUs (Intel Xeon).", "r²SCAN response to a field in our DFT code, 4 runs (97 to 101 atoms): 29 to 45 s each on one H100."]}